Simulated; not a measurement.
{"formula": "RbMnCl3·2H2O", "space_group": "P-1", "property": "phonon spectrum", "method": {"name": "harmonic phonons by finite displacements in r²SCAN+U", "program": "Our DFT code for the forces and phonopy 4.13 for the interpolation, with our own scripts for the force constants and sums", "known_error": "In our tests of r²SCAN, 11 of 136 crystals with a measured structure had an imaginary mode, and in 7 crystals whose lowest mode was at 20i to 73i cm⁻¹, VASP's lay within 9 cm⁻¹ of it."}, "notes": ["The force constants are from frozen waves at 8 distinct wavevectors, on a superlattice that is at least 13 Å across.", "The LO–TO splitting is from Born charges and ε∞ found by perturbation theory in our DFT code with PBEsol+U, on the crystal as relaxed in PBEsol+U, with a U of 3.9 eV on Mn, so the longitudinal modes and the highest frequency are less sure than the rest.", "The optical frequencies at Γ are without the shift of the longitudinal modes.", "The zone's boundary is listed only where a wave doubles the cell.", "The dispersion's lines are in the reciprocal axes of the conventional cell, and run from Γ up to the wave that doubles the primitive cell. A point with * is interpolated, which is least sure for the lowest branches, and can make a real mode imaginary. At ζ = 0 the longitudinal modes have their shift for that direction.", "A negative frequency is an imaginary one.", "Wavevectors q are in the reciprocal axes of the conventional cell.", "The remaining notes are on the crystal's structure and ground state.", "In our tests on five chlorides and bromides, the gap in r²SCAN with a U was up to 1.5 eV too narrow.", "r²SCAN+U can choose the wrong magnetic order, or give one to a crystal that really has none."], "caution": "Some of these results are doubtful; see the notes after them.", "values": {"has_imaginary_modes": true, "most_imaginary_frequency_cm-1": -20, "most_imaginary_at": "q = (0, 0, 1/2)", "highest_frequency_cm-1": 3658, "optical_frequencies_at_gamma_cm-1": [-13, 25, 44, 47, 53, 65, 76, 77, 80, 81, 92, 97, 102, 106, 112, 118, 120, 125, 131, 139, 144, 147, 155, 157, 159, 173, 175, 184, 188, 192, 201, 209, 218, 228, 231, 312, 327, 356, 357, 391, 401, 409, 474, 508, 519, 537, 571, 579, 584, 603, 614, 1619, 1630, 1636, 1646, 3467, 3472, 3516, 3522, 3598, 3601, 3624, 3636], "highest_longitudinal_frequency_at_gamma_cm-1": 3658, "frequencies_at_zone_boundary_cm-1": {"q = (0, 0, 1/2)": [-20, 23, 30, 32, 40, 46, 51, 60, 68, 71, 77, 78, 79, 83, 95, 96, 102, 114, 119, 121, 127, 139, 142, 149, 152, 153, 156, 161, 173, 175, 184, 186, 199, 204, 207, 220, 232, 246, 320, 321, 358, 360, 387, 409, 420, 476, 508, 528, 532, 575, 577, 586, 606, 614, 1620, 1632, 1638, 1645, 3467, 3485, 3516, 3534, 3598, 3602, 3624, 3639], "q = (1/2, 0, 0)": [29, 33, 44, 46, 52, 60, 65, 73, 74, 80, 83, 88, 93, 94, 99, 105, 106, 112, 119, 125, 127, 131, 138, 138, 144, 155, 159, 163, 172, 174, 181, 182, 202, 207, 215, 222, 226, 234, 310, 319, 351, 365, 387, 390, 431, 466, 513, 516, 539, 568, 576, 581, 605, 617, 1623, 1631, 1633, 1643, 3464, 3474, 3515, 3523, 3598, 3618, 3626, 3647], "q = (0, 1/2, 0)": [31, 36, 38, 46, 48, 51, 55, 61, 71, 76, 76, 79, 83, 90, 100, 102, 103, 113, 121, 123, 126, 137, 144, 146, 147, 152, 153, 159, 175, 175, 184, 192, 197, 198, 215, 222, 229, 230, 315, 326, 356, 362, 397, 404, 442, 463, 508, 529, 540, 572, 575, 589, 600, 616, 1620, 1632, 1634, 1645, 3466, 3477, 3516, 3521, 3600, 3601, 3624, 3636], "q = (1/2, 0, 1/2)": [32, 32, 48, 48, 51, 64, 69, 70, 75, 79, 82, 89, 92, 97, 99, 101, 108, 109, 116, 127, 127, 130, 137, 139, 150, 154, 155, 163, 172, 173, 181, 182, 201, 210, 212, 215, 233, 238, 314, 315, 349, 364, 392, 403, 408, 465, 510, 513, 543, 563, 577, 588, 602, 619, 1622, 1632, 1633, 1642, 3466, 3477, 3515, 3523, 3599, 3618, 3628, 3646], "q = (0, 1/2, 1/2)": [33, 34, 40, 44, 46, 49, 57, 60, 64, 72, 81, 82, 90, 93, 98, 102, 106, 111, 118, 120, 124, 129, 146, 149, 149, 152, 158, 163, 173, 177, 178, 186, 196, 203, 209, 215, 234, 239, 319, 323, 357, 363, 399, 407, 426, 462, 507, 519, 546, 568, 582, 585, 602, 616, 1619, 1634, 1634, 1644, 3464, 3479, 3515, 3529, 3601, 3601, 3624, 3637], "q = (1/2, 1/2, 1/2)": [35, 42, 47, 52, 53, 60, 66, 73, 81, 84, 88, 89, 92, 93, 97, 104, 106, 108, 121, 123, 129, 131, 140, 142, 146, 150, 150, 153, 169, 175, 178, 188, 202, 205, 212, 215, 225, 239, 311, 316, 349, 368, 385, 409, 412, 474, 515, 516, 532, 564, 572, 587, 610, 614, 1622, 1630, 1637, 1643, 3466, 3474, 3515, 3523, 3604, 3608, 3626, 3645], "q = (1/2, 1/2, 0)": [40, 43, 48, 49, 57, 64, 65, 76, 78, 78, 86, 86, 89, 99, 100, 102, 105, 114, 119, 124, 128, 131, 132, 142, 147, 149, 151, 158, 170, 175, 185, 185, 200, 206, 216, 219, 226, 227, 312, 316, 350, 368, 392, 397, 412, 473, 512, 513, 539, 562, 578, 579, 613, 613, 1623, 1632, 1635, 1643, 3465, 3476, 3515, 3521, 3604, 3608, 3626, 3645]}, "dispersion_cm-1": {"(ζ, 0, 0)": {"ζ = 0": [-13, 0, 0, 0, 25, 44, 53, 56, 65, 77, 78, 80, 81, 92, 100, 102, 105, 112, 118, 120, 125, 131, 139, 144, 155, 157, 159, 160, 175, 178, 184, 188, 192, 202, 218, 224, 231, 245, 312, 327, 356, 359, 392, 409, 420, 474, 508, 529, 541, 571, 579, 591, 605, 614, 1621, 1632, 1636, 1646, 3467, 3473, 3516, 3525, 3598, 3618, 3624, 3647], "ζ = 1/4*": [17, 23, 33, 42, 46, 53, 56, 62, 65, 78, 79, 83, 90, 93, 99, 103, 107, 110, 119, 121, 126, 133, 137, 141, 150, 154, 158, 163, 173, 178, 181, 186, 198, 204, 216, 222, 229, 241, 311, 323, 352, 362, 388, 400, 426, 471, 512, 523, 539, 571, 578, 585, 604, 616, 1622, 1631, 1635, 1644, 3466, 3473, 3516, 3524, 3598, 3618, 3625, 3647], "ζ = 1/2": [29, 33, 44, 46, 52, 60, 65, 73, 74, 80, 83, 88, 93, 94, 99, 105, 106, 112, 119, 125, 127, 131, 138, 138, 144, 155, 159, 163, 172, 174, 181, 182, 202, 207, 215, 222, 226, 234, 310, 319, 351, 365, 387, 390, 431, 466, 513, 516, 539, 568, 576, 581, 605, 617, 1623, 1631, 1633, 1643, 3464, 3474, 3515, 3523, 3598, 3618, 3626, 3647]}, "(0, ζ, 0)": {"ζ = 0": [-13, 0, 0, 0, 26, 44, 53, 65, 65, 76, 78, 80, 81, 92, 101, 102, 105, 112, 118, 120, 129, 131, 141, 146, 149, 155, 158, 159, 175, 175, 184, 187, 192, 205, 218, 228, 231, 234, 314, 327, 356, 357, 392, 409, 441, 474, 508, 536, 538, 571, 579, 590, 604, 614, 1621, 1630, 1636, 1646, 3467, 3478, 3516, 3522, 3598, 3604, 3624, 3636], "ζ = 1/4*": [17, 24, 31, 34, 38, 42, 56, 63, 69, 73, 76, 81, 86, 91, 95, 102, 110, 113, 119, 122, 125, 136, 144, 145, 148, 154, 154, 161, 173, 175, 184, 191, 193, 203, 215, 228, 229, 231, 314, 326, 356, 360, 395, 404, 441, 470, 508, 533, 539, 572, 577, 589, 602, 615, 1620, 1631, 1635, 1645, 3466, 3478, 3516, 3522, 3599, 3603, 3624, 3636], "ζ = 1/2": [31, 36, 38, 46, 48, 51, 55, 61, 71, 76, 76, 79, 83, 90, 100, 102, 103, 113, 121, 123, 126, 137, 144, 146, 147, 152, 153, 159, 175, 175, 184, 192, 197, 198, 215, 222, 229, 230, 315, 326, 356, 362, 397, 404, 442, 463, 508, 529, 540, 572, 575, 589, 600, 616, 1620, 1632, 1634, 1645, 3466, 3477, 3516, 3521, 3600, 3601, 3624, 3636]}, "(0, 0, ζ)": {"ζ = 0": [-13, 0, 0, 0, 27, 44, 53, 57, 65, 77, 80, 80, 81, 92, 97, 102, 105, 112, 118, 120, 126, 131, 140, 144, 155, 156, 159, 163, 173, 175, 184, 188, 192, 207, 212, 218, 231, 241, 313, 327, 356, 359, 391, 407, 409, 474, 508, 535, 571, 579, 579, 593, 611, 614, 1622, 1632, 1636, 1646, 3467, 3484, 3516, 3538, 3598, 3602, 3624, 3639], "ζ = 1/4*": [-11, 16, 19, 24, 39, 44, 51, 54, 65, 71, 76, 79, 81, 92, 96, 99, 104, 114, 119, 122, 127, 132, 141, 146, 153, 156, 158, 162, 173, 175, 184, 187, 194, 207, 209, 219, 231, 244, 315, 325, 357, 359, 389, 406, 416, 475, 503, 534, 562, 574, 579, 586, 607, 614, 1621, 1632, 1637, 1645, 3467, 3484, 3516, 3536, 3598, 3602, 3624, 3639], "ζ = 1/2": [-20, 23, 30, 32, 40, 46, 51, 60, 68, 71, 77, 78, 79, 83, 95, 96, 102, 114, 119, 121, 127, 139, 142, 149, 152, 153, 156, 161, 173, 175, 184, 186, 199, 204, 207, 220, 232, 246, 320, 321, 358, 360, 387, 409, 420, 476, 508, 528, 532, 575, 577, 586, 606, 614, 1620, 1632, 1638, 1645, 3467, 3485, 3516, 3534, 3598, 3602, 3624, 3639]}}, "density_of_states": {"bin_width_cm-1": 200, "percent_of_modes": [50, 16, 13, 3, 0, 0, 0, 0, 6, 0, 0, 0, 0, 0, 0, 0, 0, 7, 5], "percent_imaginary": 0.1}, "mean_frequency_cm-1": null, "zero_point_energy_meV_per_atom": null, "vibrational_entropy_J_per_K_mol_atoms": null, "isochoric_heat_capacity_J_per_K_mol_atoms": null}, "structure": {"cell": {"a": 6.579, "b": 7.024, "c": 8.997, "alpha": 91.91, "beta": 108.27, "gamma": 113.06}, "sites": [["Rb", "2i", 0.24, 0.0642, 0.3291], ["Mn", "2i", 0.4989, 0.3309, 0.8308], ["O", "2i", 0.2487, 0.7523, 0.999], ["O", "2i", 0.2439, 0.4251, 0.6701], ["H", "2i", 0.0866, 0.7164, 0.9907], ["H", "2i", 0.1239, 0.4544, 0.694], ["H", "2i", 0.2491, 0.4735, 0.5704], ["H", "2i", 0.2687, 0.8158, 0.9065], ["Cl", "2i", 0.2601, 0.5801, 0.3465], ["Cl", "2i", 0.2545, 0.2816, 0.0085], ["Cl", "2i", 0.2728, 0.9533, 0.693]], "relaxed_in": "r²SCAN+U (U = 1.7 eV on Mn)", "starting_structure": "a measured one from the Crystallography Open Database"}, "ground_state": {"method": "r²SCAN+U", "program": "our DFT code", "energy_above_hull_meV_per_atom": 0, "magnetic_order": "antiferromagnetic"}, "notes_on_the_results": {"notes": ["There are imaginary modes at 2 of the 8 wavevectors that were calculated. The lowest calculated mode is 20i cm⁻¹ at q = (0, 0, 1/2). It has 37% of its kinetic energy on Cl, 35% on O and 25% on Rb. O moves furthest. So the crystal would probably distort at 0 K, unless zero-point motion prevents it. Heat can make such a structure stable, which harmonic phonons can't show.", "The sums over the modes don't count as values, since they need every mode to be real. With every imaginary mode taken as a real one of the same size, the sums over the zone give a mean frequency of 716 cm⁻¹, a zero-point energy of 133.1 meV per atom, and at 298 K an entropy of 26.5 and a heat capacity of 17.9 J/(K·mol of atoms). The lowest gap in the spectrum runs from 264 to 310 cm⁻¹.", "The forces are those of its calculated antiferromagnetic order at 0 K."]}, "run_times": {"this_property": ["Our DFT code, r²SCAN+U single point, 298 runs (spin-polarised): from 12 s (44 atoms, 16 k-points) to 38 s (88 atoms, 8 k-points) on 16 vCPUs, summing to 2.1 h.", "Our DFT code, PBEsol+U single point, 2 runs (44 atoms, spin-polarised): 14 s (18 k-points) and 30 s (60 k-points) on 16 vCPUs (AMD EPYC).", "Our DFT code, PBEsol+U relaxation, 2 runs (44 atoms, 18 k-points, spin-polarised): 16 s (2 steps) and 45 s (16 steps) on 16 vCPUs (AMD EPYC).", "Our DFT code, PBEsol+U single point with band energies, 2 runs (44 atoms, 60 k-points, spin-polarised): 28 s (bands at 36 k-points) and 65 s (bands at 77 k-points) on 16 vCPUs (AMD EPYC).", "Our DFT code, PBEsol+U DFPT permittivity and Born charges with their ground state (44 atoms, 18 k-points, further k-points of its own for the field's response, spin-polarised): 65 s on 16 vCPUs (AMD EPYC).", "phonopy, phonon spectrum and thermal properties from given force constants (22 atoms): 9 s on 4 vCPUs (AMD EPYC).", "phonopy, phonon density of states from given force constants (22 atoms): 4 s on 4 vCPUs (AMD EPYC).", "phonopy, phonon dispersion from given force constants (22 atoms): 2 s on 4 vCPUs (AMD EPYC).", "Together these used 35 vCPU-hours."]}}